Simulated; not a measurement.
{"formula": "Sc2Nb4Zn3C3", "space_group": "C2/c", "property": "relaxed structure and formation energy", "method": {"name": "r²SCAN", "program": "dft", "known_error": "On alloys and other crystals with few anions or none in our tests, it missed measured formation enthalpies by 0.05 eV per atom and volumes by 1.5% on average. Its competing phases and elements may have used any of our builds. Put on one zero, their energies agreed within 0.13 meV per atom in nine of ten, but about one magnetic run in fifty ended in another state."}, "notes": ["A learned potential took the relaxation's first steps, and DFT finished it. No distortion of lower symmetry was looked for, except any that an order of spins or orbitals brings, so the crystal may be unstable against one.", "The hull is built from a list of measured and predicted phases of these elements, in the same method. Most of those were relaxed by a learned potential and then loosely by DFT, which in a few left the potential's cell as it was.", "In our tests the cohesive energies of 22 transition metals missed by 0.4 eV per atom on average, and a compound carries its elements' errors in proportion.", "The states at the Fermi level are averaged over about 0.1 eV.", "A label such as Nb1 counts that element's sites, in the structure's order.", "Our list of phases has no other structure of this formula, so none was compared."], "structure": {"cell": {"a": 9.523, "b": 5.501, "c": 14.227, "beta": 103.26}, "sites": [["Sc", "8f", 0.0441, 0.0801, 0.896], ["Nb", "8f", 0.1103, 0.4082, 0.0819], ["Nb", "8f", 0.2264, 0.4195, 0.4181], ["Zn", "4e", 0, 0.4363, 0.25], ["Zn", "8f", 0.2389, 0.1531, 0.2515], ["C", "4c", 0.25, 0.25, 0], ["C", "8f", 0.0845, 0.2534, 0.5]], "relaxed_in": "r²SCAN", "before_relaxation": {"source": "a calculated one from the Open Quantum Materials Database", "space_group": "C2/c", "cell": {"a": 9.565, "b": 5.526, "c": 14.319, "beta": 103.22}, "sites": [["Sc", "8f", 0.0445, 0.0799, 0.8968], ["Nb", "8f", 0.1104, 0.4085, 0.0819], ["Nb", "8f", 0.2263, 0.4194, 0.4181], ["Zn", "4e", 0, 0.434, 0.25], ["Zn", "8f", 0.2396, 0.1538, 0.2516], ["C", "4c", 0.25, 0.25, 0], ["C", "8f", 0.0841, 0.2523, 0.5]]}}, "values": {"formation_energy_eV_per_atom": -0.551, "energy_above_hull_meV_per_atom": 28, "cohesive_energy_eV_per_atom": 5.64, "band_gap_eV": 0.0, "states_at_fermi_level_per_eV_per_atom": 0.47, "unenhanced_sommerfeld_coefficient_mJ_per_K2_per_mol_of_atoms": 1.1, "density_g_per_cm3": 6.35, "volume_Å3_per_atom": 15.11, "magnetic_order": "none", "dimensions_of_bonding": 3, "is_polar": false, "nearest_neighbours_Å": {"Nb–C": 2.13, "Sc–C": 2.33, "Zn–Zn": 2.75}, "neighbours": {"Sc": "3 C (2 at 2.33 and 1 at 2.36 Å), 8 Nb at 3.11 to 3.23 Å, 6 Zn at 3.27 to 3.58 Å and 1 Sc at 3.37 Å", "Nb1 and Nb2": "3 C at 2.13 to 2.18 Å, 3 Zn at 2.81 to 2.83 Å, 5 Nb at 2.94 to 3.21 Å and 4 Sc at 3.11 to 3.23 Å", "Zn1 and Zn2": "4 Zn at 2.75 to 2.76 Å, 4 Nb at 2.81 to 2.83 Å and 4 Sc at 3.27 to 3.58 Å", "C1 and C2": "4 Nb at 2.13 to 2.18 Å and 2 Sc at 2.33 to 2.36 Å [CNb₄Sc₂ octahedron, angles 85 to 96°]"}, "lowest_mixture_of_other_formulas": [{"formula": "ScZn2", "space_group": "P6/mmm", "share_of_atoms": 0.375, "formation_energy_eV_per_atom": -0.407, "structure_is_by_analogy": true}, {"formula": "ScNb4C4", "space_group": "I4/m", "share_of_atoms": 0.375, "formation_energy_eV_per_atom": -0.745, "structure_is_from": "Alexandria"}, {"formula": "Nb2C", "space_group": "Pnma", "share_of_atoms": 0.25, "formation_energy_eV_per_atom": -0.591, "structure_is_from": "the Materials Project"}], "energy_above_that_mixture_meV_per_atom": 28}, "notes_on_the_results": {"notes": ["Through its 3 C, Sc shares edges with 1 Sc and 2 Nb, and corners with 1 Sc (Sc–C–Sc 180°) and 8 Nb. Through its 3 C, each Nb shares edges with 1 Sc and 2 Nb, and corners with 4 Sc and 5 Nb (Nb–C–Nb 93 to 180°). That count leaves out Zn.", "The formation energy is relative to hcp Sc (ferromagnetic in r²SCAN, unlike the real metal; the moments lower that metal by about 40 meV per Sc atom), bcc Nb, hcp Zn and graphite.", "No lower state came from starting with parallel or opposed spins."]}, "run_times": {"relaxation_and_ground_state": ["The learned potential PET-MAD, first guess at the structure, which DFT may not use (24 atoms): 16 s on 4 vCPUs (AMD EPYC).", "r²SCAN single point, 13 runs: from 9 s (24 atoms, 90 k-points, light settings) to 55 s (48 atoms, 48 k-points, spin-polarised, light settings) on 16 vCPUs (Intel Xeon), summing to 6.4 min.", "r²SCAN relaxation (24 atoms, 120 k-points, 6 steps): 55 s on 16 vCPUs (Intel Xeon).", "r²SCAN single point with band energies (24 atoms, 144 k-points, bands at 164 k-points): 75 s on 16 vCPUs (Intel Xeon).", "Together these used 2.3 vCPU-hours."]}}